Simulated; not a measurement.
{"material": "amorphous La₀.₆Nb₀.₄O₁.₉ on GaN", "family": "amorphous insulators on GaN and silicon carbide", "design": {"channel": "GaN", "host": "La", "guest": "Nb", "share": 0.4, "nitrogen": 0}, "what": "one periodic stack of amorphous La₀.₆Nb₀.₄O₁.₉ and GaN(0001), with two interfaces", "formula": "Ga120La20Nb14H18N120O74", "method": "Quenched from the melt with the learned potential PET-MAD, and partly relaxed in r²SCAN with the channel's inner planes held. The barriers use this stack's line-up, HSE06 edges for the channel, and dielectric-dependent PBE0 edges for the vibrating glass. The channel is two mirrored halves, whose backs are capped with hydrogen and face each other across a gap.", "check_against_measurements": {"summary": "Barriers for holes were compared with 18 photoemission values from three groups, mostly of simple oxides on GaN. A change of insulator within one group's values was 0.63 eV off, against 1.03 eV for predicting no change, but among the metal oxides alone it was hardly better than predicting no change. Barriers for electrons failed the same check (1.6 eV off, no better than no change), and oxynitrides, the interface's own dipole and the other properties are unchecked.", "properties": {"barrier for holes": {"bar": "missed, with an error in a change of 0.63 eV, where 0.5 was allowed and predicting no change gives 1.03", "least_change_taken_as_resolved": "0.65 eV"}}, "failed": {"barrier for electrons": "an error in a change of 1.63 eV, against a bar of 0.50 and 1.60 for predicting no change"}}, "known_limit": "Against 12 measured cases on GaN and SiC, ten of this method's conduction edges were within about 0.8 eV, as often high as low. MgO's was about 3 eV too low, and that of an oxide of Al and Ti 1.5 eV too high. So a change in the barrier for electrons between insulators was no better than predicting none.", "caveats": ["By our own rule, a cell is partly crystallised if its cations' strongest Bragg peak is over half a perfect crystal's. Glassy ones have 0.15 to 0.4 of it, and some lie between.", "The hybrid's gaps of these glasses can miss those of real films by about 2 eV either way. Silica's is 9.9 eV against a measured 8.9 (Afanas'ev and Stesmans, 2000), and MgO's barriers on GaN are 2.3 eV for holes and 0.1 for electrons, against a measured 1.2 and 2.8 (Supardan and colleagues, 2019)."], "against_photoemission": "This very pair wasn't compared. In the check's La₂O₃ on GaN, the barrier for holes is 0.97 eV below one group's measured value. This design may miss by another amount.", "quench_ps": 13.8, "partly_crystallised": false, "strongest_bragg_peak_of_the_cations": 0.279, "barriers_ev": {"electrons": 0.94, "holes": 1.292}, "r2scan_gap_at_one_k_point_ev": 2.425, "largest_force_left_ev_angstrom": 0.404, "structure_from_learned_potential": {"lattice_angstrom": [[9.567, 5.524, 0.0], [-9.567, 5.524, 0.0], [0.0, 0.0, 46.703]], "sites_fractional": [["Ga", 0.9976, 0.4977, 0.6044], ["Ga", 0.165, 0.8317, 0.5938], ["Ga", 0.0036, 0.0029, 0.5994], ["Ga", 0.1649, 0.3284, 0.6003], ["Ga", 0.3308, 0.6622, 0.6029], ["Ga", 0.3322, 0.1678, 0.6023], ["Ga", 0.4944, 0.4971, 0.5994], ["Ga", 0.6676, 0.8332, 0.6012], ["Ga", 0.4943, 0.9928, 0.6037], ["Ga", 0.6644, 0.3362, 0.6017], ["Ga", 0.8291, 0.6625, 0.6012], ["Ga", 0.831, 0.1659, 0.5952], ["N", 0.1647, 0.6638, 0.5878], ["N", 0.3328, 0.0007, 0.5877], ["N", 0.1694, 0.1661, 0.5857], ["N", 0.3286, 0.4977, 0.5868], ["N", 0.498, 0.8309, 0.588], ["N", 0.4971, 0.3305, 0.5867], ["N", 0.665, 0.6655, 0.587], ["N", 0.8344, 0.0005, 0.5866], ["N", 0.6613, 0.1643, 0.589], ["N", 0.8338, 0.4988, 0.5879], ["N", 0.9954, 0.8289, 0.5869], ["N", 0.9985, 0.3328, 0.5872], ["Ga", 0.1667, 0.6642, 0.5451], ["Ga", 0.3352, 0.0023, 0.5449], ["Ga", 0.168, 0.1672, 0.5447], ["Ga", 0.333, 0.5, 0.5452], ["Ga", 0.4994, 0.8327, 0.546], ["Ga", 0.4993, 0.3329, 0.5452], ["Ga", 0.6664, 0.6664, 0.5452], ["Ga", 0.8331, 0.999, 0.5444], ["Ga", 0.6644, 0.1664, 0.5453], ["Ga", 0.8339, 0.4998, 0.5458], ["Ga", 0.9978, 0.8323, 0.5443], ["Ga", 0.0013, 0.3347, 0.5449], ["N", 0.0, 0.5, 0.5315], ["N", 0.1667, 0.8333, 0.5315], ["N", 0.0, 0.0, 0.5315], ["N", 0.1667, 0.3333, 0.5315], ["N", 0.3333, 0.6667, 0.5315], ["N", 0.3333, 0.1667, 0.5315], ["N", 0.5, 0.5, 0.5315], ["N", 0.6667, 0.8333, 0.5315], ["N", 0.5, 0.0, 0.5315], ["N", 0.6667, 0.3333, 0.5315], ["N", 0.8333, 0.6667, 0.5315], ["N", 0.8333, 0.1667, 0.5315], ["Ga", 0.0, 0.5, 0.4895], ["Ga", 0.1667, 0.8333, 0.4895], ["Ga", 0.0, 0.0, 0.4895], ["Ga", 0.1667, 0.3333, 0.4895], ["Ga", 0.3333, 0.6667, 0.4895], ["Ga", 0.3333, 0.1667, 0.4895], ["Ga", 0.5, 0.5, 0.4895], ["Ga", 0.6667, 0.8333, 0.4895], ["Ga", 0.5, 0.0, 0.4895], ["Ga", 0.6667, 0.3333, 0.4895], ["Ga", 0.8333, 0.6667, 0.4895], ["Ga", 0.8333, 0.1667, 0.4895], ["N", 0.1667, 0.6667, 0.4758], ["N", 0.3333, 1.0, 0.4758], ["N", 0.1667, 0.1667, 0.4758], ["N", 0.3333, 0.5, 0.4758], ["N", 0.5, 0.8333, 0.4758], ["N", 0.5, 0.3333, 0.4758], ["N", 0.6667, 0.6667, 0.4758], ["N", 0.8333, 1.0, 0.4758], ["N", 0.6667, 0.1667, 0.4758], ["N", 0.8333, 0.5, 0.4758], ["N", 0.0, 0.8333, 0.4758], ["N", 1.0, 0.3333, 0.4758], ["Ga", 0.1667, 0.6667, 0.4339], ["Ga", 0.3333, 1.0, 0.4339], ["Ga", 0.1667, 0.1667, 0.4339], ["Ga", 0.3333, 0.5, 0.4339], ["Ga", 0.5, 0.8333, 0.4339], ["Ga", 0.5, 0.3333, 0.4339], ["Ga", 0.6667, 0.6667, 0.4339], ["Ga", 0.8333, 1.0, 0.4339], ["Ga", 0.6667, 0.1667, 0.4339], ["Ga", 0.8333, 0.5, 0.4339], ["Ga", 0.0, 0.8333, 0.4339], ["Ga", 1.0, 0.3333, 0.4339], ["N", 0.0, 0.5, 0.4202], ["N", 0.1667, 0.8333, 0.4202], ["N", 0.0, 0.0, 0.4202], ["N", 0.1667, 0.3333, 0.4202], ["N", 0.3333, 0.6667, 0.4202], ["N", 0.3333, 0.1667, 0.4202], ["N", 0.5, 0.5, 0.4202], ["N", 0.6667, 0.8333, 0.4202], ["N", 0.5, 0.0, 0.4202], ["N", 0.6667, 0.3333, 0.4202], ["N", 0.8333, 0.6667, 0.4202], ["N", 0.8333, 0.1667, 0.4202], ["Ga", 0.0, 0.5, 0.3783], ["Ga", 0.1667, 0.8333, 0.3783], ["Ga", 0.0, 0.0, 0.3783], ["Ga", 0.1667, 0.3333, 0.3783], ["Ga", 0.3333, 0.6667, 0.3783], ["Ga", 0.3333, 0.1667, 0.3783], ["Ga", 0.5, 0.5, 0.3783], ["Ga", 0.6667, 0.8333, 0.3783], ["Ga", 0.5, 0.0, 0.3783], ["Ga", 0.6667, 0.3333, 0.3783], ["Ga", 0.8333, 0.6667, 0.3783], ["Ga", 0.8333, 0.1667, 0.3783], ["N", 0.1667, 0.6667, 0.3646], ["N", 0.3333, 1.0, 0.3646], ["N", 0.1667, 0.1667, 0.3646], ["N", 0.3333, 0.5, 0.3646], ["N", 0.5, 0.8333, 0.3646], ["N", 0.5, 0.3333, 0.3646], ["N", 0.6667, 0.6667, 0.3646], ["N", 0.8333, 1.0, 0.3646], ["N", 0.6667, 0.1667, 0.3646], ["N", 0.8333, 0.5, 0.3646], ["N", 0.0, 0.8333, 0.3646], ["N", 1.0, 0.3333, 0.3646], ["H", 0.3333, 1.0, 0.3428], ["H", 0.1667, 0.1667, 0.3428], ["H", 0.3333, 0.5, 0.3428], ["H", 0.5, 0.8333, 0.3428], ["H", 0.6667, 0.6667, 0.3428], ["H", 0.6667, 0.1667, 0.3428], ["H", 0.8333, 0.5, 0.3428], ["H", 0.0, 0.8333, 0.3428], ["H", 1.0, 0.3333, 0.3428], ["Ga", 0.0012, 0.5002, 0.9995], ["Ga", 0.1676, 0.8282, 0.0022], ["Ga", 0.9962, 0.0028, 0.0005], ["Ga", 0.1693, 0.3338, 0.0011], ["Ga", 0.3327, 0.6642, 0.9993], ["Ga", 0.3323, 0.1636, 0.9957], ["Ga", 0.5052, 0.505, 0.9982], ["Ga", 0.6672, 0.8341, 0.0029], ["Ga", 0.4943, 0.9972, 0.0022], ["Ga", 0.669, 0.3362, 0.9993], ["Ga", 0.8375, 0.6684, 0.9996], ["Ga", 0.8266, 0.1607, 0.002], ["N", 0.1667, 0.6615, 0.0146], ["N", 0.3306, 0.0007, 0.0138], ["N", 0.1693, 0.1661, 0.013], ["N", 0.3376, 0.5014, 0.0136], ["N", 0.4965, 0.8308, 0.0143], ["N", 0.4985, 0.3326, 0.0111], ["N", 0.6708, 0.6674, 0.0138], ["N", 0.8321, 0.0003, 0.0158], ["N", 0.6622, 0.167, 0.0138], ["N", 0.8354, 0.501, 0.0137], ["N", 0.0019, 0.8357, 0.0134], ["N", 0.9967, 0.3304, 0.0129], ["Ga", 0.1668, 0.6655, 0.056], ["Ga", 0.3328, 0.0011, 0.0556], ["Ga", 0.1679, 0.1664, 0.055], ["Ga", 0.3346, 0.5008, 0.0553], ["Ga", 0.4988, 0.8324, 0.056], ["Ga", 0.499, 0.3328, 0.0542], ["Ga", 0.6672, 0.6659, 0.0556], ["Ga", 0.8338, 0.0002, 0.0567], ["Ga", 0.6662, 0.1673, 0.0558], ["Ga", 0.8339, 0.5003, 0.0554], ["Ga", 0.9998, 0.8335, 0.0554], ["Ga", 0.9999, 0.3334, 0.0554], ["N", 0.0, 0.5, 0.0693], ["N", 0.1667, 0.8333, 0.0693], ["N", 0.0, 0.0, 0.0693], ["N", 0.1667, 0.3333, 0.0693], ["N", 0.3333, 0.6667, 0.0693], ["N", 0.3333, 0.1667, 0.0693], ["N", 0.5, 0.5, 0.0693], ["N", 0.6667, 0.8333, 0.0693], ["N", 0.5, 0.0, 0.0693], ["N", 0.6667, 0.3333, 0.0693], ["N", 0.8333, 0.6667, 0.0693], ["N", 0.8333, 0.1667, 0.0693], ["Ga", 0.0, 0.5, 0.1112], ["Ga", 0.1667, 0.8333, 0.1112], ["Ga", 0.0, 0.0, 0.1112], ["Ga", 0.1667, 0.3333, 0.1112], ["Ga", 0.3333, 0.6667, 0.1112], ["Ga", 0.3333, 0.1667, 0.1112], ["Ga", 0.5, 0.5, 0.1112], ["Ga", 0.6667, 0.8333, 0.1112], ["Ga", 0.5, 0.0, 0.1112], ["Ga", 0.6667, 0.3333, 0.1112], ["Ga", 0.8333, 0.6667, 0.1112], ["Ga", 0.8333, 0.1667, 0.1112], ["N", 0.1667, 0.6667, 0.1249], ["N", 0.3333, 1.0, 0.1249], ["N", 0.1667, 0.1667, 0.1249], ["N", 0.3333, 0.5, 0.1249], ["N", 0.5, 0.8333, 0.1249], ["N", 0.5, 0.3333, 0.1249], ["N", 0.6667, 0.6667, 0.1249], ["N", 0.8333, 1.0, 0.1249], ["N", 0.6667, 0.1667, 0.1249], ["N", 0.8333, 0.5, 0.1249], ["N", 0.0, 0.8333, 0.1249], ["N", 1.0, 0.3333, 0.1249], ["Ga", 0.1667, 0.6667, 0.1668], ["Ga", 0.3333, 1.0, 0.1668], ["Ga", 0.1667, 0.1667, 0.1668], ["Ga", 0.3333, 0.5, 0.1668], ["Ga", 0.5, 0.8333, 0.1668], ["Ga", 0.5, 0.3333, 0.1668], ["Ga", 0.6667, 0.6667, 0.1668], ["Ga", 0.8333, 1.0, 0.1668], ["Ga", 0.6667, 0.1667, 0.1668], ["Ga", 0.8333, 0.5, 0.1668], ["Ga", 0.0, 0.8333, 0.1668], ["Ga", 1.0, 0.3333, 0.1668], ["N", 0.0, 0.5, 0.1805], ["N", 0.1667, 0.8333, 0.1805], ["N", 0.0, 0.0, 0.1805], ["N", 0.1667, 0.3333, 0.1805], ["N", 0.3333, 0.6667, 0.1805], ["N", 0.3333, 0.1667, 0.1805], ["N", 0.5, 0.5, 0.1805], ["N", 0.6667, 0.8333, 0.1805], ["N", 0.5, 0.0, 0.1805], ["N", 0.6667, 0.3333, 0.1805], ["N", 0.8333, 0.6667, 0.1805], ["N", 0.8333, 0.1667, 0.1805], ["Ga", 0.0, 0.5, 0.2224], ["Ga", 0.1667, 0.8333, 0.2224], ["Ga", 0.0, 0.0, 0.2224], ["Ga", 0.1667, 0.3333, 0.2224], ["Ga", 0.3333, 0.6667, 0.2224], ["Ga", 0.3333, 0.1667, 0.2224], ["Ga", 0.5, 0.5, 0.2224], ["Ga", 0.6667, 0.8333, 0.2224], ["Ga", 0.5, 0.0, 0.2224], ["Ga", 0.6667, 0.3333, 0.2224], ["Ga", 0.8333, 0.6667, 0.2224], ["Ga", 0.8333, 0.1667, 0.2224], ["N", 0.1667, 0.6667, 0.2361], ["N", 0.3333, 1.0, 0.2361], ["N", 0.1667, 0.1667, 0.2361], ["N", 0.3333, 0.5, 0.2361], ["N", 0.5, 0.8333, 0.2361], ["N", 0.5, 0.3333, 0.2361], ["N", 0.6667, 0.6667, 0.2361], ["N", 0.8333, 1.0, 0.2361], ["N", 0.6667, 0.1667, 0.2361], ["N", 0.8333, 0.5, 0.2361], ["N", 0.0, 0.8333, 0.2361], ["N", 1.0, 0.3333, 0.2361], ["H", 0.3333, 1.0, 0.258], ["H", 0.1667, 0.1667, 0.258], ["H", 0.3333, 0.5, 0.258], ["H", 0.5, 0.8333, 0.258], ["H", 0.6667, 0.6667, 0.258], ["H", 0.6667, 0.1667, 0.258], ["H", 0.8333, 0.5, 0.258], ["H", 0.0, 0.8333, 0.258], ["H", 1.0, 0.3333, 0.258], ["O", 0.3436, 0.6292, 0.7033], ["La", 0.9761, 0.424, 0.8658], ["La", 0.707, 0.7291, 0.9291], ["O", 0.7045, 0.3672, 0.9599], ["O", 0.3593, 0.8765, 0.7234], ["O", 0.8953, 0.8245, 0.8302], ["O", 0.3146, 0.8397, 0.9116], ["O", 0.9744, 0.6421, 0.8111], ["Nb", 0.8213, 0.1442, 0.6955], ["Nb", 0.6278, 0.9865, 0.9416], ["O", 0.7348, 0.9409, 0.7066], ["O", 0.0284, 0.8979, 0.7732], ["O", 0.1041, 0.6381, 0.7257], ["O", 0.4888, 0.2986, 0.8745], ["Nb", 0.8369, 0.5044, 0.9355], ["La", 0.1058, 0.9462, 0.9379], ["O", 0.2084, 0.8819, 0.8265], ["La", 0.4658, 0.6072, 0.7933], ["O", 0.466, 0.0195, 0.86], ["O", 0.363, 0.288, 0.7922], ["O", 0.1601, 0.3003, 0.6389], ["La", 0.683, 0.7189, 0.7333], ["O", 0.7786, 0.2552, 0.8373], ["O", 0.7391, 0.1462, 0.6623], ["La", 0.5313, 0.0427, 0.7557], ["O", 0.9351, 0.9223, 0.8968], ["O", 0.5849, 0.8428, 0.9131], ["O", 0.23, 0.7522, 0.7761], ["O", 0.8936, 0.393, 0.7694], ["O", 0.1724, 0.8047, 0.963], ["La", 0.4383, 0.1172, 0.9112], ["O", 0.6379, 0.1086, 0.9129], ["Nb", 0.644, 0.5236, 0.6615], ["O", 0.8913, 0.7379, 0.7148], ["O", 0.4931, 0.4961, 0.7503], ["O", 0.7924, 0.1339, 0.962], ["O", 0.0208, 0.6808, 0.9154], ["La", 0.9824, 0.2795, 0.9341], ["O", 0.2703, 0.3041, 0.6913], ["O", 0.2061, 0.0246, 0.8834], ["O", 0.6665, 0.854, 0.964], ["O", 0.1785, 0.5282, 0.9104], ["La", 0.849, 0.4812, 0.7248], ["La", 0.3203, 0.1232, 0.8349], ["O", 0.4842, 0.9848, 0.9617], ["La", 0.5357, 0.1726, 0.6721], ["O", 0.175, 0.222, 0.9108], ["La", 0.7329, 0.4081, 0.8044], ["Nb", 0.0539, 0.3889, 0.7796], ["O", 0.3338, 0.1701, 0.6425], ["O", 0.1739, 0.3475, 0.9622], ["O", 0.0061, 0.2081, 0.7849], ["O", 0.4694, 0.9779, 0.6426], ["Nb", 0.8968, 0.7494, 0.7928], ["O", 0.4929, 0.4891, 0.6391], ["La", 0.5091, 0.8093, 0.6685], ["La", 0.8782, 0.8758, 0.672], ["O", 0.9381, 0.3371, 0.7073], ["Nb", 0.2956, 0.6887, 0.7358], ["O", 0.8118, 0.6542, 0.6418], ["La", 0.8568, 0.0066, 0.8129], ["La", 0.1357, 0.8827, 0.7282], ["O", 0.9763, 0.0042, 0.9616], ["La", 0.342, 0.458, 0.9291], ["Nb", 0.1904, 0.6833, 0.9338], ["O", 0.6057, 0.311, 0.7605], ["O", 0.7916, 0.5907, 0.7684], ["O", 0.2276, 0.5005, 0.7615], ["O", 0.6492, 0.3558, 0.6404], ["O", 0.0947, 0.1185, 0.8424], ["O", 0.6556, 0.9407, 0.8467], ["O", 0.7343, 0.7851, 0.7857], ["O", 0.347, 0.1239, 0.7399], ["O", 0.5243, 0.5393, 0.959], ["Nb", 0.6151, 0.4875, 0.8679], ["O", 0.6582, 0.1487, 0.7165], ["O", 0.5811, 0.505, 0.8291], ["Nb", 0.1934, 0.712, 0.8148], ["O", 0.475, 0.7546, 0.7573], ["O", 0.0325, 0.0039, 0.6372], ["O", 0.5369, 0.5891, 0.886], ["O", 0.7983, 0.5168, 0.8576], ["O", 0.635, 0.6629, 0.6843], ["Nb", 0.4351, 0.3035, 0.7565], ["O", 0.718, 0.532, 0.9095], ["O", 0.52, 0.1544, 0.8093], ["O", 0.3134, 0.6553, 0.9593], ["O", 0.8699, 0.3901, 0.9101], ["O", 0.3298, 0.6487, 0.6417], ["O", 0.644, 0.4177, 0.6941], ["O", 0.9604, 0.2049, 0.8828], ["O", 0.1436, 0.6578, 0.8579], ["O", 0.6908, 0.8526, 0.6396], ["O", 0.0945, 0.4762, 0.8153], ["La", 0.4379, 0.7927, 0.8734], ["O", 0.8511, 0.669, 0.9595], ["Nb", 0.0581, 0.1039, 0.8818], ["Nb", 0.1834, 0.1675, 0.6655], ["Nb", 0.618, 0.0815, 0.8323], ["O", 0.9805, 0.1357, 0.6814], ["O", 0.0128, 0.4878, 0.6422], ["O", 0.3262, 0.1371, 0.9558], ["O", 0.3669, 0.7158, 0.8232], ["La", 0.0198, 0.7746, 0.8655], ["La", 0.1481, 0.4555, 0.6723], ["O", 0.6697, 0.0393, 0.7951], ["O", 0.0039, 0.5067, 0.959], ["O", 0.1325, 0.0011, 0.6886]]}, "structure_after_r2scan": {"lattice_angstrom": [[9.567, 5.524, 0.0], [-9.567, 5.524, 0.0], [0.0, 0.0, 46.703]], "sites_fractional": [["Ga", 0.9998, 0.5012, 0.6037], ["Ga", 0.1654, 0.8334, 0.5944], ["Ga", 0.0041, 0.0076, 0.5999], ["Ga", 0.1675, 0.3322, 0.6019], ["Ga", 0.3337, 0.6671, 0.6028], ["Ga", 0.3326, 0.1695, 0.6012], ["Ga", 0.4963, 0.4998, 0.5999], ["Ga", 0.671, 0.8359, 0.601], ["Ga", 0.4983, 0.9978, 0.6035], ["Ga", 0.6652, 0.3382, 0.6012], ["Ga", 0.8308, 0.665, 0.601], ["Ga", 0.8291, 0.1671, 0.6054], ["N", 0.1672, 0.667, 0.5873], ["N", 0.3339, 0.0018, 0.5877], ["N", 0.1706, 0.1706, 0.5859], ["N", 0.3305, 0.5007, 0.5872], ["N", 0.5008, 0.8345, 0.5879], ["N", 0.498, 0.3336, 0.5865], ["N", 0.6664, 0.6666, 0.5868], ["N", 0.8356, 0.0074, 0.5878], ["N", 0.6654, 0.1679, 0.5894], ["N", 0.8349, 0.5014, 0.5876], ["N", 0.9971, 0.833, 0.5872], ["N", 0.9968, 0.3308, 0.5895], ["Ga", 0.1669, 0.6645, 0.5451], ["Ga", 0.3356, 0.0022, 0.545], ["Ga", 0.1679, 0.168, 0.545], ["Ga", 0.3327, 0.4998, 0.5456], ["Ga", 0.4999, 0.8332, 0.5461], ["Ga", 0.4999, 0.3336, 0.5452], ["Ga", 0.6664, 0.6667, 0.5453], ["Ga", 0.8333, 0.002, 0.5459], ["Ga", 0.6671, 0.1668, 0.5465], ["Ga", 0.8341, 0.5002, 0.5458], ["Ga", 0.9978, 0.833, 0.5447], ["Ga", 0.9989, 0.332, 0.5468], ["N", 0.0, 0.5, 0.5315], ["N", 0.1667, 0.8333, 0.5315], ["N", 0.0, 0.0, 0.5315], ["N", 0.1667, 0.3333, 0.5315], ["N", 0.3333, 0.6667, 0.5315], ["N", 0.3333, 0.1667, 0.5315], ["N", 0.5, 0.5, 0.5315], ["N", 0.6667, 0.8333, 0.5315], ["N", 0.5, 0.0, 0.5315], ["N", 0.6667, 0.3333, 0.5315], ["N", 0.8333, 0.6667, 0.5315], ["N", 0.8333, 0.1667, 0.5315], ["Ga", 0.0, 0.5, 0.4895], ["Ga", 0.1667, 0.8333, 0.4895], ["Ga", 0.0, 0.0, 0.4895], ["Ga", 0.1667, 0.3333, 0.4895], ["Ga", 0.3333, 0.6667, 0.4895], ["Ga", 0.3333, 0.1667, 0.4895], ["Ga", 0.5, 0.5, 0.4895], ["Ga", 0.6667, 0.8333, 0.4895], ["Ga", 0.5, 0.0, 0.4895], ["Ga", 0.6667, 0.3333, 0.4895], ["Ga", 0.8333, 0.6667, 0.4895], ["Ga", 0.8333, 0.1667, 0.4895], ["N", 0.1667, 0.6667, 0.4758], ["N", 0.3333, 1.0, 0.4758], ["N", 0.1667, 0.1667, 0.4758], ["N", 0.3333, 0.5, 0.4758], ["N", 0.5, 0.8333, 0.4758], ["N", 0.5, 0.3333, 0.4758], ["N", 0.6667, 0.6667, 0.4758], ["N", 0.8333, 1.0, 0.4758], ["N", 0.6667, 0.1667, 0.4758], ["N", 0.8333, 0.5, 0.4758], ["N", 0.0, 0.8333, 0.4758], ["N", 1.0, 0.3333, 0.4758], ["Ga", 0.1667, 0.6667, 0.4339], ["Ga", 0.3333, 1.0, 0.4339], ["Ga", 0.1667, 0.1667, 0.4339], ["Ga", 0.3333, 0.5, 0.4339], ["Ga", 0.5, 0.8333, 0.4339], ["Ga", 0.5, 0.3333, 0.4339], ["Ga", 0.6667, 0.6667, 0.4339], ["Ga", 0.8333, 1.0, 0.4339], ["Ga", 0.6667, 0.1667, 0.4339], ["Ga", 0.8333, 0.5, 0.4339], ["Ga", 0.0, 0.8333, 0.4339], ["Ga", 1.0, 0.3333, 0.4339], ["N", 0.0, 0.5, 0.4202], ["N", 0.1667, 0.8333, 0.4202], ["N", 0.0, 0.0, 0.4202], ["N", 0.1667, 0.3333, 0.4202], ["N", 0.3333, 0.6667, 0.4202], ["N", 0.3333, 0.1667, 0.4202], ["N", 0.5, 0.5, 0.4202], ["N", 0.6667, 0.8333, 0.4202], ["N", 0.5, 0.0, 0.4202], ["N", 0.6667, 0.3333, 0.4202], ["N", 0.8333, 0.6667, 0.4202], ["N", 0.8333, 0.1667, 0.4202], ["Ga", 0.0, 0.5, 0.3783], ["Ga", 0.1667, 0.8333, 0.3783], ["Ga", 0.0, 0.0, 0.3783], ["Ga", 0.1667, 0.3333, 0.3783], ["Ga", 0.3333, 0.6667, 0.3783], ["Ga", 0.3333, 0.1667, 0.3783], ["Ga", 0.5, 0.5, 0.3783], ["Ga", 0.6667, 0.8333, 0.3783], ["Ga", 0.5, 0.0, 0.3783], ["Ga", 0.6667, 0.3333, 0.3783], ["Ga", 0.8333, 0.6667, 0.3783], ["Ga", 0.8333, 0.1667, 0.3783], ["N", 0.1667, 0.6667, 0.3646], ["N", 0.3333, 1.0, 0.3646], ["N", 0.1667, 0.1667, 0.3646], ["N", 0.3333, 0.5, 0.3646], ["N", 0.5, 0.8333, 0.3646], ["N", 0.5, 0.3333, 0.3646], ["N", 0.6667, 0.6667, 0.3646], ["N", 0.8333, 1.0, 0.3646], ["N", 0.6667, 0.1667, 0.3646], ["N", 0.8333, 0.5, 0.3646], ["N", 0.0, 0.8333, 0.3646], ["N", 1.0, 0.3333, 0.3646], ["H", 0.3333, 1.0, 0.3428], ["H", 0.1667, 0.1667, 0.3428], ["H", 0.3333, 0.5, 0.3428], ["H", 0.5, 0.8333, 0.3428], ["H", 0.6667, 0.6667, 0.3428], ["H", 0.6667, 0.1667, 0.3428], ["H", 0.8333, 0.5, 0.3428], ["H", 0.0, 0.8333, 0.3428], ["H", 1.0, 0.3333, 0.3428], ["Ga", 0.0015, 0.5007, 0.9989], ["Ga", 0.1686, 0.8281, 0.0014], ["Ga", 0.9954, 0.0011, 0.9999], ["Ga", 0.1702, 0.3342, 0.0005], ["Ga", 0.3331, 0.6647, 0.9988], ["Ga", 0.3325, 0.1634, 0.9954], ["Ga", 0.5057, 0.5055, 0.9976], ["Ga", 0.6665, 0.8344, 0.0025], ["Ga", 0.4951, 0.998, 0.0017], ["Ga", 0.6696, 0.3369, 0.9986], ["Ga", 0.8382, 0.6686, 0.9992], ["Ga", 0.8277, 0.1616, 0.0015], ["N", 0.1672, 0.6617, 0.0142], ["N", 0.3312, 0.0005, 0.0136], ["N", 0.1687, 0.1655, 0.0126], ["N", 0.3382, 0.502, 0.0133], ["N", 0.4963, 0.8314, 0.0142], ["N", 0.4991, 0.3328, 0.0109], ["N", 0.6714, 0.6682, 0.0135], ["N", 0.8324, 0.0007, 0.0155], ["N", 0.6634, 0.1678, 0.0135], ["N", 0.8359, 0.5013, 0.0134], ["N", 0.0028, 0.8352, 0.0133], ["N", 0.9978, 0.3312, 0.0126], ["Ga", 0.1669, 0.6656, 0.0557], ["Ga", 0.3328, 0.001, 0.0554], ["Ga", 0.1677, 0.1663, 0.0547], ["Ga", 0.3347, 0.5009, 0.055], ["Ga", 0.4987, 0.8325, 0.0558], ["Ga", 0.4992, 0.3329, 0.054], ["Ga", 0.6673, 0.666, 0.0553], ["Ga", 0.8339, 0.0003, 0.0565], ["Ga", 0.6662, 0.1674, 0.0555], ["Ga", 0.8339, 0.5003, 0.0552], ["Ga", 0.9999, 0.8335, 0.0552], ["Ga", 1.0, 0.3336, 0.0551], ["N", 0.0, 0.5, 0.0693], ["N", 0.1667, 0.8333, 0.0693], ["N", 0.0, 0.0, 0.0693], ["N", 0.1667, 0.3333, 0.0693], ["N", 0.3333, 0.6667, 0.0693], ["N", 0.3333, 0.1667, 0.0693], ["N", 0.5, 0.5, 0.0693], ["N", 0.6667, 0.8333, 0.0693], ["N", 0.5, 0.0, 0.0693], ["N", 0.6667, 0.3333, 0.0693], ["N", 0.8333, 0.6667, 0.0693], ["N", 0.8333, 0.1667, 0.0693], ["Ga", 0.0, 0.5, 0.1112], ["Ga", 0.1667, 0.8333, 0.1112], ["Ga", 0.0, 0.0, 0.1112], ["Ga", 0.1667, 0.3333, 0.1112], ["Ga", 0.3333, 0.6667, 0.1112], ["Ga", 0.3333, 0.1667, 0.1112], ["Ga", 0.5, 0.5, 0.1112], ["Ga", 0.6667, 0.8333, 0.1112], ["Ga", 0.5, 0.0, 0.1112], ["Ga", 0.6667, 0.3333, 0.1112], ["Ga", 0.8333, 0.6667, 0.1112], ["Ga", 0.8333, 0.1667, 0.1112], ["N", 0.1667, 0.6667, 0.1249], ["N", 0.3333, 1.0, 0.1249], ["N", 0.1667, 0.1667, 0.1249], ["N", 0.3333, 0.5, 0.1249], ["N", 0.5, 0.8333, 0.1249], ["N", 0.5, 0.3333, 0.1249], ["N", 0.6667, 0.6667, 0.1249], ["N", 0.8333, 1.0, 0.1249], ["N", 0.6667, 0.1667, 0.1249], ["N", 0.8333, 0.5, 0.1249], ["N", 0.0, 0.8333, 0.1249], ["N", 1.0, 0.3333, 0.1249], ["Ga", 0.1667, 0.6667, 0.1668], ["Ga", 0.3333, 1.0, 0.1668], ["Ga", 0.1667, 0.1667, 0.1668], ["Ga", 0.3333, 0.5, 0.1668], ["Ga", 0.5, 0.8333, 0.1668], ["Ga", 0.5, 0.3333, 0.1668], ["Ga", 0.6667, 0.6667, 0.1668], ["Ga", 0.8333, 1.0, 0.1668], ["Ga", 0.6667, 0.1667, 0.1668], ["Ga", 0.8333, 0.5, 0.1668], ["Ga", 0.0, 0.8333, 0.1668], ["Ga", 1.0, 0.3333, 0.1668], ["N", 0.0, 0.5, 0.1805], ["N", 0.1667, 0.8333, 0.1805], ["N", 0.0, 0.0, 0.1805], ["N", 0.1667, 0.3333, 0.1805], ["N", 0.3333, 0.6667, 0.1805], ["N", 0.3333, 0.1667, 0.1805], ["N", 0.5, 0.5, 0.1805], ["N", 0.6667, 0.8333, 0.1805], ["N", 0.5, 0.0, 0.1805], ["N", 0.6667, 0.3333, 0.1805], ["N", 0.8333, 0.6667, 0.1805], ["N", 0.8333, 0.1667, 0.1805], ["Ga", 0.0, 0.5, 0.2224], ["Ga", 0.1667, 0.8333, 0.2224], ["Ga", 0.0, 0.0, 0.2224], ["Ga", 0.1667, 0.3333, 0.2224], ["Ga", 0.3333, 0.6667, 0.2224], ["Ga", 0.3333, 0.1667, 0.2224], ["Ga", 0.5, 0.5, 0.2224], ["Ga", 0.6667, 0.8333, 0.2224], ["Ga", 0.5, 0.0, 0.2224], ["Ga", 0.6667, 0.3333, 0.2224], ["Ga", 0.8333, 0.6667, 0.2224], ["Ga", 0.8333, 0.1667, 0.2224], ["N", 0.1667, 0.6667, 0.2361], ["N", 0.3333, 1.0, 0.2361], ["N", 0.1667, 0.1667, 0.2361], ["N", 0.3333, 0.5, 0.2361], ["N", 0.5, 0.8333, 0.2361], ["N", 0.5, 0.3333, 0.2361], ["N", 0.6667, 0.6667, 0.2361], ["N", 0.8333, 1.0, 0.2361], ["N", 0.6667, 0.1667, 0.2361], ["N", 0.8333, 0.5, 0.2361], ["N", 0.0, 0.8333, 0.2361], ["N", 1.0, 0.3333, 0.2361], ["H", 0.3333, 1.0, 0.258], ["H", 0.1667, 0.1667, 0.258], ["H", 0.3333, 0.5, 0.258], ["H", 0.5, 0.8333, 0.258], ["H", 0.6667, 0.6667, 0.258], ["H", 0.6667, 0.1667, 0.258], ["H", 0.8333, 0.5, 0.258], ["H", 0.0, 0.8333, 0.258], ["H", 1.0, 0.3333, 0.258], ["O", 0.3624, 0.6286, 0.7024], ["La", 0.9729, 0.4157, 0.8639], ["La", 0.714, 0.7343, 0.929], ["O", 0.7042, 0.367, 0.9591], ["O", 0.3836, 0.8716, 0.7258], ["O", 0.9301, 0.8488, 0.8263], ["O", 0.3206, 0.8366, 0.9103], ["O", 0.9835, 0.6433, 0.8099], ["Nb", 0.8384, 0.156, 0.6862], ["Nb", 0.6324, 0.9913, 0.9413], ["O", 0.7541, 0.9572, 0.6998], ["O", 0.0968, 0.898, 0.7704], ["O", 0.1244, 0.6357, 0.72], ["O", 0.4856, 0.3013, 0.8758], ["Nb", 0.8371, 0.5045, 0.9347], ["La", 0.1046, 0.9434, 0.9369], ["O", 0.2258, 0.8777, 0.8253], ["La", 0.409, 0.5421, 0.7916], ["O", 0.4765, 0.0318, 0.8568], ["O", 0.3579, 0.2875, 0.7816], ["O", 0.1823, 0.3219, 0.6412], ["La", 0.6921, 0.7272, 0.7355], ["O", 0.7912, 0.2683, 0.832], ["O", 0.8003, 0.1628, 0.6474], ["La", 0.5632, 0.0761, 0.7493], ["O", 0.9385, 0.9209, 0.8948], ["O", 0.6045, 0.8564, 0.9117], ["O", 0.2269, 0.7095, 0.7756], ["O", 0.893, 0.4014, 0.7669], ["O", 0.1737, 0.8058, 0.9623], ["La", 0.4382, 0.1184, 0.9113], ["O", 0.637, 0.1098, 0.9123], ["Nb", 0.6523, 0.5326, 0.6616], ["O", 0.9125, 0.7401, 0.7135], ["O", 0.5077, 0.5015, 0.746], ["O", 0.7975, 0.1366, 0.9614], ["O", 0.0242, 0.6831, 0.9148], ["La", 0.9867, 0.2832, 0.9329], ["O", 0.3176, 0.2884, 0.6954], ["O", 0.2089, 0.0217, 0.8817], ["O", 0.6612, 0.8522, 0.9638], ["O", 0.1776, 0.5248, 0.9105], ["La", 0.864, 0.5038, 0.7223], ["La", 0.3252, 0.1196, 0.8338], ["O", 0.4874, 0.9889, 0.9612], ["La", 0.5255, 0.1818, 0.6708], ["O", 0.1793, 0.2205, 0.9103], ["La", 0.7337, 0.4291, 0.8025], ["Nb", 0.0478, 0.3863, 0.7767], ["O", 0.3363, 0.1734, 0.641], ["O", 0.1755, 0.3455, 0.9616], ["O", 0.9911, 0.2036, 0.781], ["O", 0.4876, 0.9914, 0.6429], ["Nb", 0.9392, 0.7769, 0.7892], ["O", 0.5, 0.4983, 0.6396], ["La", 0.5228, 0.8172, 0.6691], ["La", 0.8924, 0.8782, 0.6718], ["O", 0.9285, 0.3423, 0.7009], ["Nb", 0.3096, 0.6798, 0.7356], ["O", 0.8198, 0.6604, 0.6415], ["La", 0.8648, 0.0171, 0.8125], ["La", 0.164, 0.8844, 0.7231], ["O", 0.9693, 0.9917, 0.961], ["La", 0.3453, 0.4587, 0.9283], ["Nb", 0.1935, 0.6833, 0.9325], ["O", 0.6122, 0.3218, 0.7557], ["O", 0.8019, 0.6131, 0.768], ["O", 0.2172, 0.4729, 0.7556], ["O", 0.6534, 0.3636, 0.6398], ["O", 0.1138, 0.1392, 0.8418], ["O", 0.6708, 0.9606, 0.8447], ["O", 0.8202, 0.8566, 0.7771], ["O", 0.3853, 0.1238, 0.7305], ["O", 0.5245, 0.5375, 0.9585], ["Nb", 0.6078, 0.4887, 0.8672], ["O", 0.6587, 0.1335, 0.7043], ["O", 0.5562, 0.4916, 0.8283], ["Nb", 0.2007, 0.7022, 0.815], ["O", 0.4769, 0.7205, 0.7589], ["O", 0.0397, 0.02, 0.6375], ["O", 0.5392, 0.597, 0.8858], ["O", 0.7893, 0.5245, 0.8549], ["O", 0.6513, 0.6716, 0.6853], ["Nb", 0.4405, 0.3071, 0.7465], ["O", 0.7214, 0.5352, 0.9086], ["O", 0.5322, 0.1819, 0.8081], ["O", 0.3143, 0.6557, 0.9588], ["O", 0.8717, 0.3928, 0.9089], ["O", 0.3343, 0.6636, 0.6416], ["O", 0.6515, 0.4235, 0.6936], ["O", 0.9638, 0.2035, 0.8821], ["O", 0.1357, 0.6449, 0.8567], ["O", 0.6954, 0.8475, 0.6394], ["O", 0.1109, 0.4659, 0.8128], ["La", 0.4647, 0.8121, 0.8713], ["O", 0.8524, 0.6687, 0.9592], ["Nb", 0.0663, 0.1059, 0.8807], ["Nb", 0.1986, 0.1817, 0.6669], ["Nb", 0.6253, 0.0962, 0.8282], ["O", 0.0133, 0.161, 0.6833], ["O", 0.0197, 0.5138, 0.6419], ["O", 0.3248, 0.1362, 0.9556], ["O", 0.3697, 0.7008, 0.8248], ["La", 0.0225, 0.7714, 0.8639], ["La", 0.1521, 0.4821, 0.6717], ["O", 0.6609, 0.0392, 0.792], ["O", 0.0032, 0.5062, 0.9585], ["O", 0.1453, 0.0037, 0.6858]]}, "definitions": "The barrier for holes is the channel's valence edge less the insulator's, and that for electrons is the insulator's conduction edge less the channel's. By our own rule, the glass's valence edge passes over one filled level for every 20 anions, which in oxides usually puts it 0.2 to 0.7 eV under the highest, and with nitrogen can put it further. Its conduction edge passes over up to as many empty levels that are spread over fewer than ten atoms.", "run_times": ["r²SCAN and HSE06 on the channel's crystal (4 atoms): 11 s on 16 vCPUs (Intel Xeon).", "melt, quench and vibrations of the glass with PET-MAD, 6 runs (93 atoms): 1,767 to 1,867 s each on 4 vCPUs (AMD EPYC).", "r²SCAN relaxation of the glass in the DFT code, 6 runs (93 atoms): 108 to 1,068 s each on 16 vCPUs (AMD EPYC, Intel Xeon).", "levels of the glass in the DFT code, once with HSE06 and twice with dielectric-dependent PBE0, 6 runs (93 atoms): 224 to 519 s each on 16 vCPUs (AMD EPYC, Intel Xeon).", "melt and quench of the insulator on the channel with PET-MAD, 10 runs (276 atoms): 713 to 1,403 s each on 16 vCPUs (AMD EPYC, Intel Xeon).", "r²SCAN relaxation of the stack in the DFT code, 10 runs (366 atoms): 435 to 1,606 s each on 16 vCPUs (AMD EPYC, Intel Xeon)."]}